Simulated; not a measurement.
{"formula": "BaNp6F25", "space_group": "R-3m", "property": "electric field gradients and quadrupole couplings", "method": {"name": "r²SCAN+U (U = 1 eV on Np)", "program": "dft", "known_error": "In our tests on 74 crystals, none a known magnet or with a U, 83 quadrupole couplings lay typically 10% from the measured ones, but small ones can be far off, and in four salts with nearly degenerate d orbitals Fe's Mössbauer splittings were mostly 1.6 to 3 times too large."}, "notes": ["The gradients are for atoms at rest. Vzz is the tensor's principal value of largest size. A coupling is the size of eQVzz/h, for the isotope's tabulated quadrupole moment Q (Stone, IAEA, INDC(NDS)-0833, 2021). A site's number counts its element's sites in the structure's order.", "Spin–orbit coupling is left out, which can move the gradients at and beside Np. In our tests it moved some heavy elements' by next to nothing, and Bi's in Bi₂Se₃ by over half.", "The gradients are those of the magnetic state, whose order, uneven filling of the orbitals or slight distortion can give a site a gradient or an asymmetry that the structure's symmetry forbids. Where it makes a site's atoms differ, the largest is given. An NQR line leaves out the hyperfine field of that order, which would split it.", "The remaining notes are on the crystal's structure and ground state.", "The ground state's moments on neptunium are the spins alone, without the orbital moments that spin–orbit coupling brings. The real moments on neptunium, and their order, may be quite different, or they may vanish.", "r²SCAN+U can choose the wrong magnetic order, or give one to a crystal that really has none."], "caution": "Some of these results are doubtful; see the notes after them.", "values": {"sites": {"Ba": {"Vzz_1e21_V_per_m2": 4.54, "asymmetry": 0.0, "Vzz_axis": "along c", "isotope": "137Ba", "quadrupole_coupling_size_MHz": 25.9, "highest_NQR_line_MHz": 13.0}, "Np": {"Vzz_1e21_V_per_m2": null}, "F1": {"Vzz_1e21_V_per_m2": -3.53, "asymmetry": 0.0}, "F2": {"Vzz_1e21_V_per_m2": -4.44, "asymmetry": 0.0}, "F3": {"Vzz_1e21_V_per_m2": 7.77, "asymmetry": 0.19}, "F4": {"Vzz_1e21_V_per_m2": 6.61, "asymmetry": 0.13}, "F5": {"Vzz_1e21_V_per_m2": 3.52, "asymmetry": 0.84}, "F6": {"Vzz_1e21_V_per_m2": 3.97, "asymmetry": 0.94}}}, "structure": {"cell": {"a": 8.101, "c": 24.63}, "sites": [["Ba", "3a", 0, 0, 0], ["Np", "18h", 0.166, 0.834, 0.2417], ["F", "6c", 0, 0, 0.2109], ["F", "6c", 0, 0, 0.449], ["F", "9e", 0.5, 0, 0], ["F", "18g", 0.324, 0, 0.5], ["F", "18h", 0.1481, 0.8519, 0.73], ["F", "18h", 0.1513, 0.8487, 0.6031]], "relaxed_in": "r²SCAN+U (U = 1 eV on Np)", "starting_structure": "a guess, made by putting other elements into another crystal's structure, and relaxing or resizing it with learned potentials"}, "ground_state": {"method": "r²SCAN+U", "program": "dft", "energy_above_hull_meV_per_atom": 0, "magnetic_order": "ferromagnetic", "kind_of_order_is_decided_in_this_method": false}, "notes_on_the_results": {"notes": ["In 10²¹ V/m², Vzz comes out as +21.1 (asymmetry 0.26) at Np. That isn't given as a value, since the f shell may be partly filled, and this calculation can't be relied on for which of its orbitals are filled.", "At F1, F2, F3, F4, F5 and F6, a coarser mesh of k-points may change the gradient by up to a quarter, or by 0.04 × 10²¹ V/m² where it is small.", "Where the asymmetry is near 1, Vzz's sign and axis say little.", "The remaining notes are on the crystal's structure and ground state.", "The magnetic order is undecided, since the lowest states are too close to rank with confidence.", "The electrons with a U may settle in several states, and this is the lowest that a search found in this cell.", "The ground state's Fermi level lies about 0.1 eV above a gap of about 1.6 eV, with 1 electron between them for every 32 atoms. A functional without exact exchange, or a high symmetry, can spread out a carrier that the real crystal traps.", "The crystal comes out as a metal with its U, which suits insulators: a U favours moments, and an order of charges or orbitals that would open a gap can be missed."]}, "run_times": {"this_property": ["r²SCAN+U single point with electric field gradients, 2 runs (32 atoms, spin-polarised): 84 s (245 k-points) and 2.0 min (100 k-points) on 16 vCPUs."]}}